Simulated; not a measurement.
{"formula": "KSrVF6", "space_group": "P-31c", "property": "effective masses", "method": {"name": "r²SCAN+U without spin–orbit coupling or phonons, as the bare bands' conductivity masses, averaged over each edge's carriers at 300 K", "program": "The DFT code and BoltzTraP2 26.3.1"}, "notes": ["A carrier's mass is the harmonic mean over directions.", "The distance to the next band is the least at one k-point, among the states within 0.1 eV of the edge.", "A density-of-states mass is that of one band with both spins which would hold as many carriers.", "The moments are held in their order, which a real crystal may have lost at 300 K. Another order, even of nearly the same energy, can halve or double a heavy mass.", "Values are capped at 50 mₑ. A heavier mass is only rough, and the interpolation's noise can make it far too light.", "These masses can depend strongly on the U, and with the same U two codes differed by a quarter in one of our tests. Real carriers in such a crystal may hop as small polarons, which are left out.", "The remaining notes are on the crystal's structure and ground state.", "In our tests on five chlorides and bromides, the gap in r²SCAN with a U was up to 1.5 eV too narrow. We have tested no fluoride, whose gap may be several eV too narrow.", "r²SCAN+U can choose the wrong magnetic order, or give one to a crystal that really has none."], "caution": "Some of these results are doubtful; see the notes after them.", "structure": {"cell": {"a": 5.999, "c": 9.949}, "sites": [["K", "2b", 0, 0, 0], ["Sr", "2c", "1/3", "2/3", 0.25], ["V", "2d", "2/3", "1/3", 0.25], ["F", "12i", 0.058, 0.3984, 0.6423]], "relaxed_in": "r²SCAN+U (U = 1 eV on V)", "starting_structure": "a calculated one from the Alexandria database"}, "values": {"electron_mass_mₑ": "over 50", "electron_masses_by_direction_mₑ": {"in the ab plane": "over 50", "along c": "over 50"}, "electron_density_of_states_mass_mₑ": 17, "effective_density_of_conduction_states_at_300_K_per_cm3": 1.8e+21, "conduction_bottom_at": "Γ", "distance_to_the_next_conduction_band_of_its_spin_eV": 0.0, "distance_to_the_conduction_bottom_of_the_other_spin_eV": 1.22, "hole_mass_mₑ": "over 50", "hole_masses_by_direction_mₑ": {"in the ab plane": "over 50", "along c": "over 50"}, "hole_density_of_states_mass_mₑ": 29, "effective_density_of_valence_states_at_300_K_per_cm3": 4e+21, "valence_top_at": "Γ", "distance_to_the_next_valence_band_of_its_spin_eV": 0.0, "distance_to_the_valence_top_of_the_other_spin_eV": "over 3"}, "ground_state": {"method": "r²SCAN+U", "program": "dft", "energy_above_hull_meV_per_atom": 70, "magnetic_order": "ferromagnetic", "kind_of_order_is_decided_in_this_method": false}, "notes_on_the_results": {"notes": ["Electrons, whose edge lies at Γ: 87 mₑ in the ab plane and 360 along c, with a harmonic mean of 120. Their density-of-states mass, that of one band with both spins which would hold as many carriers as all their valleys do, is 17.1 mₑ. At the edge's own wavevector, the next band of its spin lies 0.02 eV higher. Among the states within 0.1 eV of the edge, that vertical distance falls to zero. The other spin's edge lies about 1.22 eV higher.", "Holes, whose edge lies at Γ: 110 mₑ in the ab plane and 190 along c, with a harmonic mean of 130. Their density-of-states mass, that of one band with both spins which would hold as many carriers as all their valleys do, is 29.5 mₑ. Two bands of one spin meet at the edge, to within 5 meV. The other spin's edge lies about 3.48 eV lower.", "The gap of these bands, 1.93 eV, is well under HSE06's, 3.76, but HSE06 can overstate the gaps of such compounds, so either may be the nearer.", "The interpolation failed our checks on a uniform k-mesh of 245 points, so these masses are from one of 1,764, with any finer points near the band edges.", "The remaining notes are on the crystal's structure and ground state.", "The magnetic order is undecided, since the lowest states are too close to rank with confidence."], "on_the_method": {"known_error": "We have no test on magnets or on bands as narrow as its electrons' and holes', whose masses depend strongly on the functional and the U, and whose real carriers often hop as small polarons."}}, "run_times": {"this_property": ["r²SCAN+U single point with band energies, 12 runs (18 atoms, 196 k-points, spin-polarised): from 17 s (bands at 27 k-points) to 63 s (bands at 320 k-points) on 16 vCPUs (Intel Xeon), summing to 7.4 min.", "BoltzTraP2, band interpolation and Boltzmann transport, 3 runs (18 atoms, 6 bands): from 3 s (32 irreducible k-points) to 5 s (195 irreducible k-points) on 4 vCPUs (Intel Xeon), summing to 11 s.", "Together these used 2.0 vCPU-hours."]}}